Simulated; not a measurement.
{"formula": "Rh4Ir", "space_group": "I4/m", "property": "orbital make-up of the electronic states", "method": {"name": "r²SCAN, with Löwdin's projections of the states", "program": "our DFT code", "known_error": "In our tests on 61 crystals, our DFT code and VASP agreed within 0.05 eV on a centre and 1 point on a share nine times in ten, but another choice of orbitals often changes a share by 10 to 60% of itself, and typically moves a centre by 0.1 eV, or by 0.3 for an early metal's d and 0.7 for a metal's p."}, "notes": ["Our DFT code projects the states on free atoms' orbitals, made orthogonal by Löwdin's method, and our own script averages over energy, so counts and shares are approximate.", "A shell's centre is the mean energy of the middle 80% of its filled states, over all its element's atoms, and its marks are the means around their 10% and 90% points. Its count includes its share of the bonds, so a formally empty shell has one too.", "Energies are from the Fermi level, and states are counted down to −12 eV. A shell may have gaps between its marks, so its centre is a mean and needn't be a level. Weight in a distant band can pull a mark far out, and the centre too.", "Densities of states are of both spins, and are converged to about 5%, except beside narrow peaks and in dips. Those at the Fermi level are averaged over about 0.1 eV, so beside a steep edge they take in its tail.", "The rest of the states lies in shells that aren't named, such as most elements' outer s, or in no orbital, as between the atoms. Most metals' empty p shells aren't projected on, so their neighbours' counts and shares take in part of that weight.", "These states are calculated without spin–orbit coupling, which would split Ir 5d."], "structure": {"cell": {"a": 6.023, "c": 3.804}, "sites": [["Rh", "8h", 0.2006, 0.3986, 0], ["Ir", "2a", 0, 0, 0]], "relaxed_in": "r²SCAN", "starting_structure": "a calculated one from the Alexandria database"}, "values": {"filled_shells": {"Rh 4d": {"electrons_per_atom": 8.1, "centre_eV": -3.21, "lower_mark_eV": -5.8, "upper_mark_eV": -0.8}, "Ir 5d": {"electrons_per_atom": 7.8, "centre_eV": -3.67, "lower_mark_eV": -6.0, "upper_mark_eV": -0.8}}, "states_at_the_fermi_level_per_eV_per_atom": 1.2, "mean_states_per_eV_per_atom_in_ranges_from_the_fermi_level": {"−1.5 to 0 eV": 1.19, "−0.3 to 0 eV": 1.12, "0 to 0.3 eV": 1.24, "0 to 1.5 eV": 1.07}, "shares_at_the_fermi_level_percent": {"Rh 4d": 80, "Ir 5d": 16, "the rest": 5}, "states_at_the_fermi_level_per_eV_per_atom_of_its_element": {"Rh 4d": 1.19, "Ir 5d": 0.93}}, "ground_state": {"method": "r²SCAN", "program": "our DFT code", "energy_above_hull_meV_per_atom": 0, "magnetic_order": "none"}, "notes_on_the_results": {"notes": ["Within 1.5 eV of the Fermi level the density of states, per eV and atom and averaged over about 0.1 eV, is highest (1.72) at +0.50 eV. Within 1.5 eV of the Fermi level it is lowest (0.24) at +1.40 eV."]}, "run_times": {"this_property": ["Our DFT code, r²SCAN single point with density of states (5 atoms, 11×11×11 k-mesh, 20×20×20 k-mesh for the density of states): 19 s on 16 vCPUs (AMD EPYC)."]}}